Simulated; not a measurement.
{"formula": "Ta2MnCoIr2Zn2", "space_group": "P-4m2", "property": "plasma frequency and Fermi velocity", "method": {"name": "r²SCAN", "program": "The DFT code and BoltzTraP2 26.3.1", "known_error": "In our tests on 28 metals, its plasma frequencies missed the measured ones by 13% in the median and were mostly too high, most of all in the magnets Fe and FeSn, at 1.7 and 2.6 times the measured."}, "notes": ["BoltzTraP2 interpolated the bands from 168 irreducible k-points. The sums over the Fermi surface are at 300 K, without spin–orbit coupling. The plasma frequency is Drude's, unscreened. All electrons are taken to have one mean free path λ, which isn't calculated. Correlations that make electrons heavier are left out.", "These are the figures of the magnetic order that is given, and can change much with that order.", "The remaining notes are on the crystal's structure and ground state.", "r²SCAN puts the magnetic metals Cr, Fe and Co too low in energy beside many of their compounds, so one that has been made can seem unstable, most of all where that element is among its competing phases.", "r²SCAN can give a metal moments that are too large, or that the real one lacks, and can choose the wrong order."], "structure": {"cell": {"a": 4.326, "c": 6.177}, "sites": [["Ta", "2g", 0, 0.5, 0.2577], ["Mn", "1a", 0, 0, 0], ["Co", "1c", 0.5, 0.5, 0.5], ["Ir", "1b", 0.5, 0.5, 0], ["Ir", "1d", 0, 0, 0.5], ["Zn", "2g", 0, 0.5, 0.7458]], "relaxed_in": "r²SCAN", "starting_structure": "a calculated one from the Open Quantum Materials Database"}, "values": {"plasma_frequency_eV": 2.79, "rms_fermi_velocity_1e5_m_per_s": 3.87, "resistivity_times_mean_free_path_1e-16_ohm_m2": 25.9, "lowest_plasma_frequency_eV": 2.77, "highest_plasma_frequency_eV": 2.84, "resistivity_times_mean_free_path_along_best_axis_1e-16_ohm_m2": 25.9, "resistivity_times_mean_free_path_along_worst_axis_1e-16_ohm_m2": 26.0, "spin_polarisation_of_current_percent": 21}, "ground_state": {"method": "r²SCAN", "program": "dft", "energy_above_hull_meV_per_atom": 27, "magnetic_order": "ferrimagnetic"}, "notes_on_the_results": {"notes": ["The plasma frequency is 2.77 eV in the ab plane and 2.84 along c, with a root mean square of 2.79.", "The resistivity times λ is 25.9 × 10⁻¹⁶ Ω m² in the ab plane and 26.0 along c, with a harmonic mean of 25.9.", "The mean plasma frequency is 2.17 eV for the majority spin and 1.75 eV for the minority spin, which add in squares. In these sums the two spins have 0.12 and 0.17 states per eV and atom, with root-mean-square velocities of 4.66 and 3.18 × 10⁵ m/s. With one relaxation time, the current's spin polarisation is 21%, in favour of the majority spin."]}, "run_times": {"this_property": ["r²SCAN single point with band energies, 3 runs (8 atoms, 768 k-points, spin-polarised): from 16 s (bands at 75 k-points) to 35 s (bands at 320 k-points) on 16 vCPUs (AMD EPYC), summing to 71 s.", "BoltzTraP2, band interpolation and Boltzmann transport, 2 runs (8 atoms): 6 s (7 bands, 75 irreducible k-points) and 7 s (8 bands, 168 irreducible k-points) on 4 vCPUs (AMD EPYC).", "Together these used 20 vCPU-minutes."]}}